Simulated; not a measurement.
{"formula": "W4O10(PO4)", "space_group": "P2_12_12_1", "property": "surface energy and work function", "of": {"face": "(0 0 1)", "termination": "O, with WO at 0.69 Å, O at 1.38 Å, O at 1.54 Å and W at 2.17 Å beneath it as cut"}, "method": {"name": "r²SCAN on a slab", "program": "dft", "known_error": "In our r²SCAN tests, work functions were 0.2 eV too low on average and up to 0.7 (37 faces of 16 crystals), and five elements' mean surface energies within 21% of measurement; compounds' are untested."}, "notes": ["The surface stress is rough: in our test on one face of a metal, it went from 0.8 to 1.9 N/m with the mesh and the thickness.", "The cut parts a slightly buckled plane of atoms, and a face that ends in the whole plane can have very different values.", "The cut breaks 11.4 W–O (1.88 to 1.91 Å) bonds per nm², for the two new faces together.", "The slab's atoms weren't shaken in DFT, so any distortion that orders the orbitals at the face may have been missed. In our tests with a U on six faces whose ions have a choice of orbitals, shaking lowered two surface energies, by 12 and 23%.", "The slab is bare and stoichiometric. A learned potential (PET-OMat) chose its cut and starting positions, from which r²SCAN relaxed it. A reconstruction may have been missed, and no other thickness was tried.", "The values leave out spin–orbit coupling."], "caution": "Some of these results are doubtful; see the notes after them.", "structure": {"cell": {"a": 5.322, "b": 6.578, "c": 29.823}, "sites": [["W", "4a", 0.2423, 0.0722, 0.3721], ["W", "4a", 0.2443, 0.413, 0.4744], ["W", "4a", 0.2454, 0.09, 0.6783], ["W", "4a", 0.2464, 0.7552, 0.5754], ["P", "4a", 0.2358, 0.7174, 0.2866], ["O", "4a", 0.0159, 0.2624, 0.3392], ["O", "4a", 0.0201, 0.2703, 0.6555], ["O", "4a", 0.0177, 0.1118, 0.2079], ["O", "4a", 0.0215, 0.9343, 0.549], ["O", "4a", 0.0223, 0.6018, 0.4455], ["O", "4a", 0.033, 0.1036, 0.8975], ["O", "4a", 0.0324, 0.768, 0.0027], ["O", "4a", 0.0328, 0.4314, 0.108], ["O", "4a", 0.0462, 0.4227, 0.7984], ["O", "4a", 0.2363, 0.2213, 0.7373], ["O", "4a", 0.2464, 0.9253, 0.6292], ["O", "4a", 0.2443, 0.5813, 0.5263], ["O", "4a", 0.244, 0.2467, 0.4205], ["O", "4a", 0.2553, 0.0899, 0.8155]], "relaxed_in": "r²SCAN", "starting_structure": "a measured one from the Crystallography Open Database", "slab": {"atoms": 76, "thickness_A": 29.8, "surface_cell": {"a": 5.32, "b": 6.58, "gamma": 90.0}}}, "values": {"surface_energy_J_per_m2": 0.65, "work_function_eV": 6.3, "tensile_surface_stress_averaged_over_directions_N_per_m": -1.0, "outer_atoms_move_out_from_slab_middle_A": {"O": 0.51}}, "ground_state": {"method": "r²SCAN", "program": "dft", "energy_above_hull_meV_per_atom": 0, "magnetic_order": "none"}, "notes_on_the_results": {"notes": ["Relaxing moves O atoms by up to 1.5 Å, so the values are of a face that has rearranged, and may no longer end as it was cut.", "In r²SCAN+U (U = 3 eV on W) the crystal is a metal. Here it's relaxed and cut without the U, which our slabs keep only for closed shells, or for magnets with a clear gap. The slab's d or f electrons may still have settled in other orbitals than the crystal's, which isn't checked directly.", "The remaining notes are on the crystal's structure and ground state.", "The ground state's Fermi level lies about 0.4 eV above a gap of about 1.5 eV, with 4 electrons between them for every 76 atoms."]}, "run_times": {"this_property": ["The learned potential PET-OMat, first guess at the structure, which DFT may not use (76 atoms): 20 s on 4 vCPUs (AMD EPYC).", "The learned potential PET-OMat, screening and relaxations of candidate slabs, 6 runs: from 9 s (at most 112 atoms) to 34 min (at most 200 atoms, 6 faces) on 16 vCPUs, summing to 62 min.", "r²SCAN relaxation in a fixed cell, 4 runs (cell with vacuum): from 5.2 min (76 atoms, 42 k-points, 9 steps) to 40 min (152 atoms, 14 k-points, 16 steps) on 16 vCPUs (Intel Xeon), summing to 91 min.", "r²SCAN single point, 7 runs: from 4.0 min (76 atoms, 99 k-points, cell with vacuum) to 21 min (152 atoms, 22 k-points, cell with vacuum) on 16 vCPUs (Intel Xeon), summing to 63 min.", "Together these used 57 vCPU-hours.", "These runs were for 4 cuts of its faces together."]}}